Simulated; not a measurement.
{"formula": "RbSe2IO8", "space_group": "C2/m", "property": "relaxed structure and formation energy", "method": {"name": "r²SCAN", "program": "dft", "known_error": "On oxides and halides in our tests, it missed measured formation enthalpies by 0.07 eV per atom and volumes by 1% on average. Its competing phases and elements may have used any of our builds. Put on one zero, their energies agreed within 0.13 meV per atom in nine of ten, but about one magnetic run in fifty ended in another state."}, "notes": ["A learned potential took the relaxation's first steps, and DFT finished it. No distortion of lower symmetry was looked for, except any that an order of spins or orbitals brings, so the crystal may be unstable against one.", "The values with spin–orbit coupling rest on a further run, with no atom moved. All the others leave it out.", "The hull is built from a list of measured and predicted phases of these elements, in the same method. Most of those were relaxed by a learned potential and then loosely by DFT, which in a few left the potential's cell as it was.", "A label such as O1 counts that element's sites, in the structure's order.", "The formation energy is relative to bcc Rb, trigonal Se, solid I₂ and O₂ molecules.", "Our list of phases has no other structure of this formula, so none was compared.", "The gap in r²SCAN is typically 20 to 30% too narrow, by our tests."], "structure": {"cell": {"a": 11.367, "b": 5.458, "c": 7.366, "beta": 117.61}, "sites": [["Rb", "2a", 0, 0, 0], ["Se", "4i", 0.2061, 0, 0.67], ["I", "2d", 0, 0.5, 0.5], ["O", "4i", 0.1749, 0, 0.4328], ["O", "4i", 0.358, 0, 0.8452], ["O", "8j", 0.1253, 0.2366, 0.7187]], "relaxed_in": "r²SCAN", "before_relaxation": {"source": "a calculated one from the Alexandria database", "space_group": "C2/m", "cell": {"a": 11.888, "b": 5.54, "c": 7.648, "beta": 118.86}, "sites": [["Rb", "2a", 0, 0, 0], ["Se", "4i", 0.2029, 0, 0.6653], ["I", "2d", 0, 0.5, 0.5], ["O", "4i", 0.1714, 0, 0.4318], ["O", "4i", 0.3527, 0, 0.8419], ["O", "8j", 0.1239, 0.2375, 0.7132]]}}, "values": {"formation_energy_eV_per_atom": -0.765, "energy_above_hull_meV_per_atom": 30, "cohesive_energy_eV_per_atom": 3.25, "band_gap_eV": 2.62, "gap_is_direct": false, "least_direct_gap_eV": 2.81, "density_g_per_cm3": 4.09, "volume_Å3_per_atom": 16.87, "magnetic_order": "none", "formation_energy_with_spin_orbit_eV_per_atom": -0.764, "band_gap_with_spin_orbit_eV": 2.63, "least_direct_gap_with_spin_orbit_eV": 2.83, "dimensions_of_bonding": 3, "is_polar": false, "nearest_neighbours_Å": {"Se–O": 1.61, "I–O": 2.14, "Rb–O": 2.87}, "neighbours": {"Rb": "10 O (2 at 2.87, 4 at 3.11 and 4 at 3.27 Å)", "Se": "4 O (2 at 1.61 and 2 at 1.72 Å) [SeO₄ tetrahedron, angles 98 to 119°]", "I": "4 O at 2.14 Å [IO₄ square, angles 85 to 95°]", "O1": "1 Se at 1.61 Å and 1 Rb at 2.87 Å", "O2": "1 Se at 1.61 Å and 2 Rb at 3.11 Å", "O3": "1 Se at 1.72 Å, 1 I at 2.14 Å (Se–O–I 126°) and 1 Rb at 3.27 Å"}, "lowest_mixture_of_other_formulas": [{"formula": "Rb2Se2O7", "space_group": "C2/c", "share_of_atoms": 0.458, "formation_energy_eV_per_atom": -1.21, "structure_is_from": "the Materials Project"}, {"formula": "I2O5", "space_group": "P2_1/c", "share_of_atoms": 0.292, "formation_energy_eV_per_atom": -0.221, "structure_is_from": "the Materials Project"}, {"formula": "SeO2", "space_group": "P4_2/mbc", "share_of_atoms": 0.25, "formation_energy_eV_per_atom": -0.705, "structure_is_from": "the Materials Project"}], "energy_above_that_mixture_meV_per_atom": 30}, "notes_on_the_results": {"notes": ["Through its 4 O, Se shares corners with 2 I. Through its 4 O, I shares corners with 4 Se. That count leaves out Rb.", "No moments survive from a start with parallel spins.", "The band gap is indirect, from a point near k = (0.12, 0.62, −0.26) to a point near k = (0.34, 0, 0.26). The least direct gap lies at a point near k = (0.67, 0, 0). Here k is in the reciprocal axes of the conventional cell."]}, "run_times": {"relaxation_and_ground_state": ["The learned potential PET-MAD, first guess at the structure, which DFT may not use (12 atoms): 9 s on 4 vCPUs (Intel Xeon).", "r²SCAN single point, 3 runs (12 atoms): from 9 s (36 k-points) to 20 s (200 k-points) on 4 vCPUs (Intel Xeon), summing to 47 s.", "r²SCAN relaxation (12 atoms, 48 k-points, 9 steps): 25 s on 4 vCPUs (Intel Xeon).", "r²SCAN single point with band energies (12 atoms, 48 k-points, bands at 89 k-points): 10 s on 16 vCPUs (Intel Xeon).", "r²SCAN single point with band energies (12 atoms, 48 k-points, bands at 34 k-points): 15 s on 4 vCPUs (Intel Xeon).", "r²SCAN+SOC single point with band energies (12 atoms, 36 k-points, bands at 13 k-points): 11 s on 16 vCPUs (Intel Xeon).", "Together these used 12 vCPU-minutes."]}}